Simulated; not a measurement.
{"formula": "C12H8FN2O2V", "space_group": "P-1", "property": "spin–orbit splittings at the band edges", "method": {"name": "r²SCAN with spin–orbit coupling", "program": "dft", "known_error": "In our tests on 11 semiconductors with no atom heavier than tellurium, r²SCAN's split-off energies were typically 5% under the measured ones (in Carrier and Wei, arXiv:cond-mat/0403409), while its gaps are usually too narrow, and its spin splittings have had only one test against measurement (Sakano et al., arXiv:1205.3005)."}, "notes": ["The bands, and so the gap, were made self-consistent with spin–orbit coupling, with no atom moved.", "The crystal has an inversion, which with time reversal keeps every level twofold, so no band's spins are split.", "Coordinates of k are in the reciprocal axes of the conventional cell.", "The remaining notes are on the crystal's structure and ground state.", "In a crystal of molecules, the gap in r²SCAN+rVV10 was typically 35 to 45% narrower than by G₀W₀ in our tests."], "structure": {"cell": {"a": 7.756, "b": 8.356, "c": 9.115, "alpha": 113.25, "beta": 102.81, "gamma": 98.71}, "sites": [["N", "2i", 0.1813, 0.1974, 0.3822], ["N", "2i", 0.255, 0.9262, 0.1583], ["H", "2i", 0.1027, 0.4682, 0.7316], ["H", "2i", 0.1087, 0.4345, 0.4471], ["H", "2i", 0.1843, 0.2326, 0.8195], ["H", "2i", 0.2865, 0.9455, 0.746], ["H", "2i", 0.2967, 0.8067, 0.9293], ["H", "2i", 0.3707, 0.6972, 0.5408], ["H", "2i", 0.3902, 0.5565, 0.9758], ["H", "2i", 0.3974, 0.5388, 0.2445], ["V", "2i", 0.1766, 0.1463, 0.1219], ["C", "2i", 0.1406, 0.3539, 0.6497], ["C", "2i", 0.1418, 0.3359, 0.4902], ["C", "2i", 0.1844, 0.2245, 0.6978], ["C", "2i", 0.2221, 0.0687, 0.4274], ["C", "2i", 0.228, 0.0758, 0.5853], ["C", "2i", 0.263, 0.9226, 0.3065], ["C", "2i", 0.281, 0.9366, 0.6231], ["C", "2i", 0.3014, 0.7978, 0.0453], ["C", "2i", 0.3144, 0.7862, 0.3457], ["C", "2i", 0.3241, 0.7984, 0.5082], ["C", "2i", 0.3538, 0.6568, 0.0734], ["C", "2i", 0.3587, 0.6486, 0.222], ["O", "2i", 0.1004, 0.0239, 0.914], ["O", "2i", 0.3888, 0.2512, 0.1692], ["F", "2i", 0.0686, 0.3307, 0.1641]], "relaxed_in": "r²SCAN+rVV10", "starting_structure": "a measured one from the Crystallography Open Database"}, "values": {"r²SCAN_gap_without_the_coupling_eV": 2.81, "r²SCAN_gap_with_the_coupling_eV": 2.81, "valence_top_at": "zone-boundary point k = (0.5, 0, −0.5)", "conduction_bottom_at": "Γ", "valence_spin_splitting_meV": 0, "valence_spin_splitting_coefficient_α_eV_Å": 0, "conduction_spin_splitting_meV": 0, "conduction_spin_splitting_coefficient_α_eV_Å": 0}, "ground_state": {"method": "r²SCAN+rVV10", "program": "dft", "energy_above_hull_meV_per_atom": 202, "magnetic_order": "none"}, "notes_on_the_results": {"notes": ["Without the coupling, neither edge is a threefold level that lies clear of the other bands, so no split-off energy is given."]}, "run_times": {"this_property": ["r²SCAN single point, 2 runs (52 atoms): 6 s (3×3×3 k-mesh) and 32 s (80 k-points) on 16 vCPUs.", "r²SCAN single point with band energies, 2 runs (52 atoms, 3×3×3 k-mesh): 14 s (bands at 14 k-points) and 18 s (bands at 92 k-points) on 16 vCPUs.", "r²SCAN+SOC single point with band energies (52 atoms, 3×3×3 k-mesh, with a search for the band edges over many further k-points): 23 s on 16 vCPUs (AMD EPYC).", "Together these used 25 vCPU-minutes."]}}